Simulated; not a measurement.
{"formula": "Mg5Ti", "space_group": "Pmma", "property": "Bader charges", "method": {"name": "r²SCAN, with Bader's analysis of the density", "program": "our DFT code", "known_error": "In our tests on over 100 crystals, our DFT code's and VASP's mean charges of an element differed by 0.01 e in the median, and by about 0.3 e at most, in perchlorates, where our DFT code's match a calculation with all the electrons."}, "notes": ["Sites are numbered by element in the order of the structure's list, and are given only where an element's atoms differ by 0.05 e or more.", "A Bader charge is not an oxidation state: in a salt it's usually smaller, and in an alloy it also counts how the atoms share the space.", "Our own script averages the atoms' charges, and gives any maximum of the density on a bond between two like atoms of a non-metal or metalloid to those atoms.", "Electrons between the atoms, as in an electride, count as an atom's unless the density has a maximum there.", "The remaining notes are on the crystal's structure and ground state.", "r²SCAN can give a metal moments that are too large, or that the real one lacks, and can choose the wrong order."], "caution": "The crystal's structure or ground state is in some doubt; see the notes after the results.", "structure": {"cell": {"a": 4.85, "b": 14.94, "c": 3.527}, "sites": [["Mg", "2e", 0.25, 0, 0.2499], ["Mg", "4k", 0.25, 0.1694, 0.7496], ["Mg", "4k", 0.25, 0.3408, 0.2466], ["Ti", "2f", 0.25, 0.5, 0.7384]], "relaxed_in": "r²SCAN", "starting_structure": "a calculated one from the Alexandria database"}, "values": {"mean_charges_e": {"Mg": 0.3, "Ti": -1.48}, "charges_of_unlike_sites_e": {"Mg1": -0.2, "Mg2": -0.16, "Mg3": 1.0}, "mean_basin_volumes_Å3": {"Mg": 18.7, "Ti": 34.3}}, "ground_state": {"method": "r²SCAN", "program": "our DFT code", "energy_above_hull_meV_per_atom": 60, "magnetic_order": "antiferromagnetic"}, "notes_on_the_results": {"notes": ["The remaining notes are on the crystal's structure and ground state.", "The crystal's relaxation began in space group P-6m2 with 6 atoms in the primitive cell, and didn't keep that symmetry.", "Against the structure on which the magnetic orders were first compared, the lowest one's relaxation strains the crystal by up to 12.2% and shifts atoms by up to 0.45 Å."]}, "run_times": {"this_property": ["Our DFT code, r²SCAN single point with Bader charges (24 atoms, 256 k-points, spin-polarised): 3.3 min on 16 vCPUs (AMD EPYC)."]}}